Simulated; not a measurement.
{"series": "A molecule breaks one of a surface atom's bonds (the etchant: HF; the proton's relay: none; the atom's end groups: F₂; the atom's bonds to the solid: 2; the earlier steps: 1 × F₂; the kind of bond: one to the solid)", "what_changes": "the surface and its site, and where an atom has unlike bonds the one that breaks", "about": "These values are gathered from the members' own records, and the series may have further members that aren't given here. A pair of members is compared in the methods that have both. The methods disagree on it if two put it in opposite orders, each by more than any stated margin, and it's otherwise too close to tell if one is within that margin. Signs are counted likewise. A percentage is null where the mean size is within the margin. Agreement between methods doesn't show that they're right.", "quantities": [{"quantity": "the barrier from the lowest earlier minimum on the surface to the saddle, in eV", "methods_and_checks": ["Plane-wave PAW DFT on slabs in the DFT code, with no zero-point terms. A learned potential proposed the structures, r²SCAN+rVV10 converged them, and any other method is a single point on those. Where 17 saddles from the same search were set against experiments, mostly for small molecules on silicon and metals, r²SCAN+rVV10's energy from the gas was off by 0.38 eV on average (70% of their mean size), and too low in 16. Against seven measured activation energies of eliminations from silanes, halodisilanes and germanes in the gas, r²SCAN+rVV10 with zero-point terms was off by 0.18 eV on average (8%), and missed our mark on the changes between like reactions (0.28 eV off, or about 100% of their mean size). On those molecules ωB97M-V (7%) and CCSD(T) (5%) met our marks. The highest step of one atom's removal didn't predict the measured activation energies of eight whole etches of Si and SiO₂, and missed our mark. Three of those, all by halogens or their atoms, had a stage for which no path to a stable product was found, and the other five were off by 0.8 eV on average (about 80%). RPBE has no dispersion term, so can put a state that dispersion binds, as it does a large adsorbed molecule, far too high. The methods' agreement is therefore also counted without it. A value “on a cluster” is a hybrid's on the slab, corrected to the named method on a cluster that is cut from it, and so isn't independent of that hybrid's."], "members": [{"member": "Si(100)-(2×1), with one F on each dimer atom; site 1; (*Si)₂SiF₂; bond to *Si (a back bond)", "r²SCAN+rVV10": 1.38, "CCSD(T) on a cluster": 1.76, "HSE06-D3(BJ)": 1.53, "rev-vdW-DF2": 1.37, "RPBE": 1.39, "ωB97M-V": 1.64}, {"member": "Si(111), with one F on each top Si atom; site 1; (*Si)₂SiF₂; bond to *Si (a back bond)", "note": "Its own record lists a doubt. In the surface before the step F74 lies 1.7 Å under Si46, where it may not get directly from the gas.", "r²SCAN+rVV10": 1.21, "CCSD(T) on a cluster": 1.57, "HSE06-D3(BJ)": 1.38, "rev-vdW-DF2": 1.25, "RPBE": 1.44, "ωB97M-V on a cluster": 1.44}, {"member": "Si₀.₅Ge₀.₅(100)-(2×1), with one F on each dimer atom; site 1; (*Ge)₂GeF₂; bond to *Ge (a back bond)", "note": "Its own record lists a doubt.", "r²SCAN+rVV10": 1.85, "CCSD(T) on a cluster": 2.23, "HSE06-D3(BJ)": 1.98, "rev-vdW-DF2": 1.76, "RPBE": 1.63, "ωB97M-V": 2.12}, {"member": "Si₀.₅Ge₀.₅(100)-(2×1), with one F on each dimer atom; site 2; (*Ge)(*Si)SiF₂; bond to *Ge (a back bond)", "note": "Its own record lists a doubt. A proton is held on the way by the surface's own F, so the surface helps this path as a base or a relay would. The Si–Ge bond parts before saddle 2, as the proton makes a new HF with a Ge atom's F. That saddle, which sets the barrier, is this HF's splitting on Ge. ", "r²SCAN+rVV10": 1.17, "CCSD(T) on a cluster": 1.38, "HSE06-D3(BJ)": 1.37, "rev-vdW-DF2": 1.14, "RPBE": 1.26, "ωB97M-V": 1.33}, {"member": "Si₀.₅Ge₀.₅(100)-(2×1), with one F on each dimer atom; site 3; (*Si)₂GeF₂; bond to *Si (a back bond)", "note": "Its own record lists a doubt.", "r²SCAN+rVV10": 1.9, "CCSD(T) on a cluster": 2.33, "HSE06-D3(BJ)": 2.05, "rev-vdW-DF2": 1.86, "RPBE": 1.79, "ωB97M-V": 2.22}, {"member": "Si₀.₅Ge₀.₅(100)-(2×1), with one F on each dimer atom; site 4; (*Ge)₂SiF₂; bond to *Ge (a back bond)", "note": "Its own record lists a doubt. A proton is held on the way by the surface's own F, so the surface helps this path as a base or a relay would. The Si–Ge bond parts before saddle 2, as the proton makes a new HF with a Ge atom's F. That saddle, which sets the barrier, is this HF's splitting on Ge. ", "r²SCAN+rVV10": 1.04, "CCSD(T) on a cluster": 1.25, "HSE06-D3(BJ)": 1.21, "rev-vdW-DF2": 0.93, "RPBE": 0.97, "ωB97M-V": 1.21}], "agreement": {"margin": 0.03, "all methods but CCSD(T) on a cluster and RPBE and ωB97M-V on a cluster": {"on_each_member's_sign": {"agree": 6, "disagree": 0}, "on_each_pair's_order": {"agree": 14, "disagree": 0, "too_close_to_tell": 1}}, "all methods": {"on_each_member's_sign": {"agree": 6, "disagree": 0}, "on_each_pair's_order": {"agree": 13, "disagree": 1, "too_close_to_tell": 1}}, "HSE06-D3(BJ) against r²SCAN+rVV10": {"on_each_member's_sign": {"agree": 6, "disagree": 0}, "on_each_pair's_order": {"agree": 14, "disagree": 0, "too_close_to_tell": 1}, "mean_difference": 0.162, "mean_absolute_difference_as_percent_of_the_mean_size": 11.3, "mean_absolute_difference_in_changes_between_members_as_percent_of_their_mean_size": 6.6}, "rev-vdW-DF2 against r²SCAN+rVV10": {"on_each_member's_sign": {"agree": 6, "disagree": 0}, "on_each_pair's_order": {"agree": 15, "disagree": 0}, "mean_difference": -0.04, "mean_absolute_difference_as_percent_of_the_mean_size": 3.7, "mean_absolute_difference_in_changes_between_members_as_percent_of_their_mean_size": 15.4}, "ωB97M-V against r²SCAN+rVV10": {"on_each_member's_sign": {"agree": 5, "disagree": 0}, "on_each_pair's_order": {"agree": 10, "disagree": 0}, "mean_difference": 0.236, "mean_absolute_difference_as_percent_of_the_mean_size": 16.1, "mean_absolute_difference_in_changes_between_members_as_percent_of_their_mean_size": 17.5}, "CCSD(T) on a cluster against r²SCAN+rVV10": {"on_each_member's_sign": {"agree": 6, "disagree": 0}, "on_each_pair's_order": {"agree": 15, "disagree": 0}, "mean_difference": 0.328, "mean_absolute_difference_as_percent_of_the_mean_size": 23.0, "mean_absolute_difference_in_changes_between_members_as_percent_of_their_mean_size": 25.0}, "RPBE against r²SCAN+rVV10": {"on_each_member's_sign": {"agree": 6, "disagree": 0}, "on_each_pair's_order": {"agree": 14, "disagree": 1}, "mean_difference": -0.0117, "mean_absolute_difference_as_percent_of_the_mean_size": 8.5, "mean_absolute_difference_in_changes_between_members_as_percent_of_their_mean_size": 45.0}}}, {"quantity": "the largest rise on the whole way from the reactants to the products, any desorption included, in eV", "methods_and_checks": ["Plane-wave PAW DFT on slabs in the DFT code, with no zero-point terms. A learned potential proposed the structures, r²SCAN+rVV10 converged them, and any other method is a single point on those. Where 17 saddles from the same search were set against experiments, mostly for small molecules on silicon and metals, r²SCAN+rVV10's energy from the gas was off by 0.38 eV on average (70% of their mean size), and too low in 16. Against seven measured activation energies of eliminations from silanes, halodisilanes and germanes in the gas, r²SCAN+rVV10 with zero-point terms was off by 0.18 eV on average (8%), and missed our mark on the changes between like reactions (0.28 eV off, or about 100% of their mean size). On those molecules ωB97M-V (7%) and CCSD(T) (5%) met our marks. The highest step of one atom's removal didn't predict the measured activation energies of eight whole etches of Si and SiO₂, and missed our mark. Three of those, all by halogens or their atoms, had a stage for which no path to a stable product was found, and the other five were off by 0.8 eV on average (about 80%). RPBE has no dispersion term, so can put a state that dispersion binds, as it does a large adsorbed molecule, far too high. The methods' agreement is therefore also counted without it. A value “on a cluster” is a hybrid's on the slab, corrected to the named method on a cluster that is cut from it, and so isn't independent of that hybrid's."], "members": [{"member": "Si(100)-(2×1), with one F on each dimer atom; site 1; (*Si)₂SiF₂; bond to *Si (a back bond)", "r²SCAN+rVV10": 1.38, "CCSD(T) on a cluster": 1.76, "HSE06-D3(BJ)": 1.53, "rev-vdW-DF2": 1.37, "RPBE": 1.46, "ωB97M-V": 1.64}, {"member": "Si(111), with one F on each top Si atom; site 1; (*Si)₂SiF₂; bond to *Si (a back bond)", "note": "Its own record lists a doubt. In the surface before the step F74 lies 1.7 Å under Si46, where it may not get directly from the gas.", "r²SCAN+rVV10": 1.21, "CCSD(T) on a cluster": 1.57, "HSE06-D3(BJ)": 1.38, "rev-vdW-DF2": 1.25, "RPBE": 1.54, "ωB97M-V on a cluster": 1.44}, {"member": "Si₀.₅Ge₀.₅(100)-(2×1), with one F on each dimer atom; site 1; (*Ge)₂GeF₂; bond to *Ge (a back bond)", "note": "Its own record lists a doubt.", "r²SCAN+rVV10": 1.85, "CCSD(T) on a cluster": 2.23, "HSE06-D3(BJ)": 1.98, "rev-vdW-DF2": 1.76, "RPBE": 1.63, "ωB97M-V": 2.12}, {"member": "Si₀.₅Ge₀.₅(100)-(2×1), with one F on each dimer atom; site 2; (*Ge)(*Si)SiF₂; bond to *Ge (a back bond)", "note": "Its own record lists a doubt. A proton is held on the way by the surface's own F, so the surface helps this path as a base or a relay would. The Si–Ge bond parts before saddle 2, as the proton makes a new HF with a Ge atom's F. That saddle, which sets the barrier, is this HF's splitting on Ge. ", "r²SCAN+rVV10": 1.17, "CCSD(T) on a cluster": 1.38, "HSE06-D3(BJ)": 1.37, "rev-vdW-DF2": 1.14, "RPBE": 1.26, "ωB97M-V": 1.33}, {"member": "Si₀.₅Ge₀.₅(100)-(2×1), with one F on each dimer atom; site 3; (*Si)₂GeF₂; bond to *Si (a back bond)", "note": "Its own record lists a doubt.", "r²SCAN+rVV10": 1.9, "CCSD(T) on a cluster": 2.33, "HSE06-D3(BJ)": 2.05, "rev-vdW-DF2": 1.86, "RPBE": 1.79, "ωB97M-V": 2.22}, {"member": "Si₀.₅Ge₀.₅(100)-(2×1), with one F on each dimer atom; site 4; (*Ge)₂SiF₂; bond to *Ge (a back bond)", "note": "Its own record lists a doubt. A proton is held on the way by the surface's own F, so the surface helps this path as a base or a relay would. The Si–Ge bond parts before saddle 2, as the proton makes a new HF with a Ge atom's F. That saddle, which sets the barrier, is this HF's splitting on Ge. ", "r²SCAN+rVV10": 1.04, "CCSD(T) on a cluster": 1.25, "HSE06-D3(BJ)": 1.21, "rev-vdW-DF2": 0.93, "RPBE": 0.97, "ωB97M-V": 1.21}], "agreement": {"margin": 0.03, "all methods but CCSD(T) on a cluster and RPBE and ωB97M-V on a cluster": {"on_each_member's_sign": {"agree": 6, "disagree": 0}, "on_each_pair's_order": {"agree": 14, "disagree": 0, "too_close_to_tell": 1}}, "all methods": {"on_each_member's_sign": {"agree": 6, "disagree": 0}, "on_each_pair's_order": {"agree": 13, "disagree": 1, "too_close_to_tell": 1}}, "HSE06-D3(BJ) against r²SCAN+rVV10": {"on_each_member's_sign": {"agree": 6, "disagree": 0}, "on_each_pair's_order": {"agree": 14, "disagree": 0, "too_close_to_tell": 1}, "mean_difference": 0.162, "mean_absolute_difference_as_percent_of_the_mean_size": 11.3, "mean_absolute_difference_in_changes_between_members_as_percent_of_their_mean_size": 6.6}, "rev-vdW-DF2 against r²SCAN+rVV10": {"on_each_member's_sign": {"agree": 6, "disagree": 0}, "on_each_pair's_order": {"agree": 15, "disagree": 0}, "mean_difference": -0.04, "mean_absolute_difference_as_percent_of_the_mean_size": 3.7, "mean_absolute_difference_in_changes_between_members_as_percent_of_their_mean_size": 15.4}, "ωB97M-V against r²SCAN+rVV10": {"on_each_member's_sign": {"agree": 5, "disagree": 0}, "on_each_pair's_order": {"agree": 10, "disagree": 0}, "mean_difference": 0.236, "mean_absolute_difference_as_percent_of_the_mean_size": 16.1, "mean_absolute_difference_in_changes_between_members_as_percent_of_their_mean_size": 17.5}, "CCSD(T) on a cluster against r²SCAN+rVV10": {"on_each_member's_sign": {"agree": 6, "disagree": 0}, "on_each_pair's_order": {"agree": 15, "disagree": 0}, "mean_difference": 0.328, "mean_absolute_difference_as_percent_of_the_mean_size": 23.0, "mean_absolute_difference_in_changes_between_members_as_percent_of_their_mean_size": 25.0}, "RPBE against r²SCAN+rVV10": {"on_each_member's_sign": {"agree": 6, "disagree": 0}, "on_each_pair's_order": {"agree": 14, "disagree": 1}, "mean_difference": 0.0167, "mean_absolute_difference_as_percent_of_the_mean_size": 10.5, "mean_absolute_difference_in_changes_between_members_as_percent_of_their_mean_size": 53.8}}}, {"quantity": "the saddle's energy from the gas, in eV", "methods_and_checks": ["Plane-wave PAW DFT on slabs in the DFT code, with no zero-point terms. A learned potential proposed the structures, r²SCAN+rVV10 converged them, and any other method is a single point on those. Where 17 saddles from the same search were set against experiments, mostly for small molecules on silicon and metals, r²SCAN+rVV10's energy from the gas was off by 0.38 eV on average (70% of their mean size), and too low in 16. Against seven measured activation energies of eliminations from silanes, halodisilanes and germanes in the gas, r²SCAN+rVV10 with zero-point terms was off by 0.18 eV on average (8%), and missed our mark on the changes between like reactions (0.28 eV off, or about 100% of their mean size). On those molecules ωB97M-V (7%) and CCSD(T) (5%) met our marks. The highest step of one atom's removal didn't predict the measured activation energies of eight whole etches of Si and SiO₂, and missed our mark. Three of those, all by halogens or their atoms, had a stage for which no path to a stable product was found, and the other five were off by 0.8 eV on average (about 80%). RPBE has no dispersion term, so can put a state that dispersion binds, as it does a large adsorbed molecule, far too high. The methods' agreement is therefore also counted without it. A value “on a cluster” is a hybrid's on the slab, corrected to the named method on a cluster that is cut from it, and so isn't independent of that hybrid's."], "members": [{"member": "Si(100)-(2×1), with one F on each dimer atom; site 1; (*Si)₂SiF₂; bond to *Si (a back bond)", "r²SCAN+rVV10": 1.01, "CCSD(T) on a cluster": 1.44, "HSE06-D3(BJ)": 1.28, "rev-vdW-DF2": 1.09, "RPBE": 1.46, "ωB97M-V": 1.29}, {"member": "Si(111), with one F on each top Si atom; site 1; (*Si)₂SiF₂; bond to *Si (a back bond)", "note": "Its own record lists a doubt. In the surface before the step F74 lies 1.7 Å under Si46, where it may not get directly from the gas.", "r²SCAN+rVV10": 0.98, "CCSD(T) on a cluster": 1.43, "HSE06-D3(BJ)": 1.25, "rev-vdW-DF2": 1.1, "RPBE": 1.54, "ωB97M-V on a cluster": 1.28}, {"member": "Si₀.₅Ge₀.₅(100)-(2×1), with one F on each dimer atom; site 1; (*Ge)₂GeF₂; bond to *Ge (a back bond)", "note": "Its own record lists a doubt.", "r²SCAN+rVV10": 1.29, "CCSD(T) on a cluster": 1.72, "HSE06-D3(BJ)": 1.54, "rev-vdW-DF2": 1.3, "RPBE": 1.58, "ωB97M-V": 1.58}, {"member": "Si₀.₅Ge₀.₅(100)-(2×1), with one F on each dimer atom; site 2; (*Ge)(*Si)SiF₂; bond to *Ge (a back bond)", "note": "Its own record lists a doubt. A proton is held on the way by the surface's own F, so the surface helps this path as a base or a relay would. The Si–Ge bond parts before saddle 2, as the proton makes a new HF with a Ge atom's F. That saddle, which sets the barrier, is this HF's splitting on Ge. ", "r²SCAN+rVV10": 0.63, "CCSD(T) on a cluster": 0.92, "HSE06-D3(BJ)": 0.96, "rev-vdW-DF2": 0.69, "RPBE": 1.18, "ωB97M-V": 0.82}, {"member": "Si₀.₅Ge₀.₅(100)-(2×1), with one F on each dimer atom; site 3; (*Si)₂GeF₂; bond to *Si (a back bond)", "note": "Its own record lists a doubt.", "r²SCAN+rVV10": 1.35, "CCSD(T) on a cluster": 1.82, "HSE06-D3(BJ)": 1.63, "rev-vdW-DF2": 1.41, "RPBE": 1.76, "ωB97M-V": 1.68}, {"member": "Si₀.₅Ge₀.₅(100)-(2×1), with one F on each dimer atom; site 4; (*Ge)₂SiF₂; bond to *Ge (a back bond)", "note": "Its own record lists a doubt. A proton is held on the way by the surface's own F, so the surface helps this path as a base or a relay would. The Si–Ge bond parts before saddle 2, as the proton makes a new HF with a Ge atom's F. That saddle, which sets the barrier, is this HF's splitting on Ge. ", "r²SCAN+rVV10": 0.52, "CCSD(T) on a cluster": 0.82, "HSE06-D3(BJ)": 0.83, "rev-vdW-DF2": 0.53, "RPBE": 0.97, "ωB97M-V": 0.72}], "agreement": {"margin": 0.03, "all methods but CCSD(T) on a cluster and RPBE and ωB97M-V on a cluster": {"on_each_member's_sign": {"agree": 6, "disagree": 0}, "on_each_pair's_order": {"agree": 14, "disagree": 0, "too_close_to_tell": 1}}, "all methods": {"on_each_member's_sign": {"agree": 6, "disagree": 0}, "on_each_pair's_order": {"agree": 14, "disagree": 0, "too_close_to_tell": 1}}, "HSE06-D3(BJ) against r²SCAN+rVV10": {"on_each_member's_sign": {"agree": 6, "disagree": 0}, "on_each_pair's_order": {"agree": 14, "disagree": 0, "too_close_to_tell": 1}, "mean_difference": 0.285, "mean_absolute_difference_as_percent_of_the_mean_size": 29.6, "mean_absolute_difference_in_changes_between_members_as_percent_of_their_mean_size": 8.6}, "rev-vdW-DF2 against r²SCAN+rVV10": {"on_each_member's_sign": {"agree": 6, "disagree": 0}, "on_each_pair's_order": {"agree": 14, "disagree": 0, "too_close_to_tell": 1}, "mean_difference": 0.0567, "mean_absolute_difference_as_percent_of_the_mean_size": 5.9, "mean_absolute_difference_in_changes_between_members_as_percent_of_their_mean_size": 12.3}, "ωB97M-V against r²SCAN+rVV10": {"on_each_member's_sign": {"agree": 5, "disagree": 0}, "on_each_pair's_order": {"agree": 10, "disagree": 0}, "mean_difference": 0.258, "mean_absolute_difference_as_percent_of_the_mean_size": 26.9, "mean_absolute_difference_in_changes_between_members_as_percent_of_their_mean_size": 15.9}, "CCSD(T) on a cluster against r²SCAN+rVV10": {"on_each_member's_sign": {"agree": 6, "disagree": 0}, "on_each_pair's_order": {"agree": 14, "disagree": 0, "too_close_to_tell": 1}, "mean_difference": 0.395, "mean_absolute_difference_as_percent_of_the_mean_size": 41.0, "mean_absolute_difference_in_changes_between_members_as_percent_of_their_mean_size": 21.9}, "RPBE against r²SCAN+rVV10": {"on_each_member's_sign": {"agree": 6, "disagree": 0}, "on_each_pair's_order": {"agree": 14, "disagree": 0, "too_close_to_tell": 1}, "mean_difference": 0.452, "mean_absolute_difference_as_percent_of_the_mean_size": 46.9, "mean_absolute_difference_in_changes_between_members_as_percent_of_their_mean_size": 28.7}}}, {"quantity": "the adsorption energy, in eV", "methods_and_checks": ["Plane-wave PAW DFT on slabs in the DFT code, with no zero-point terms. A learned potential proposed the structures, r²SCAN+rVV10 converged them, and any other method is a single point on those. Where 17 saddles from the same search were set against experiments, mostly for small molecules on silicon and metals, r²SCAN+rVV10's energy from the gas was off by 0.38 eV on average (70% of their mean size), and too low in 16. Against seven measured activation energies of eliminations from silanes, halodisilanes and germanes in the gas, r²SCAN+rVV10 with zero-point terms was off by 0.18 eV on average (8%), and missed our mark on the changes between like reactions (0.28 eV off, or about 100% of their mean size). On those molecules ωB97M-V (7%) and CCSD(T) (5%) met our marks. The highest step of one atom's removal didn't predict the measured activation energies of eight whole etches of Si and SiO₂, and missed our mark. Three of those, all by halogens or their atoms, had a stage for which no path to a stable product was found, and the other five were off by 0.8 eV on average (about 80%). RPBE has no dispersion term, so can put a state that dispersion binds, as it does a large adsorbed molecule, far too high. The methods' agreement is therefore also counted without it. A value “on a cluster” is a hybrid's on the slab, corrected to the named method on a cluster that is cut from it, and so isn't independent of that hybrid's."], "members": [{"member": "Si(100)-(2×1), with one F on each dimer atom; site 1; (*Si)₂SiF₂; bond to *Si (a back bond)", "r²SCAN+rVV10": -0.37, "CCSD(T) on a cluster": -0.32, "HSE06-D3(BJ)": -0.26, "rev-vdW-DF2": -0.28, "RPBE": 0.08, "ωB97M-V": -0.36}, {"member": "Si(111), with one F on each top Si atom; site 1; (*Si)₂SiF₂; bond to *Si (a back bond)", "note": "Its own record lists a doubt. In the surface before the step F74 lies 1.7 Å under Si46, where it may not get directly from the gas.", "r²SCAN+rVV10": -0.23, "CCSD(T) on a cluster": -0.13, "HSE06-D3(BJ)": -0.13, "rev-vdW-DF2": -0.15, "RPBE": 0.1, "ωB97M-V on a cluster": -0.16}, {"member": "Si₀.₅Ge₀.₅(100)-(2×1), with one F on each dimer atom; site 1; (*Ge)₂GeF₂; bond to *Ge (a back bond)", "note": "Its own record lists a doubt.", "r²SCAN+rVV10": -0.56, "CCSD(T) on a cluster": -0.5, "HSE06-D3(BJ)": -0.43, "rev-vdW-DF2": -0.46, "RPBE": -0.05, "ωB97M-V": -0.55}, {"member": "Si₀.₅Ge₀.₅(100)-(2×1), with one F on each dimer atom; site 2; (*Ge)(*Si)SiF₂; bond to *Ge (a back bond)", "note": "Its own record lists a doubt.", "r²SCAN+rVV10": -0.54, "CCSD(T) on a cluster": -0.46, "HSE06-D3(BJ)": -0.42, "rev-vdW-DF2": -0.44, "RPBE": -0.08, "ωB97M-V": -0.51}, {"member": "Si₀.₅Ge₀.₅(100)-(2×1), with one F on each dimer atom; site 3; (*Si)₂GeF₂; bond to *Si (a back bond)", "note": "Its own record lists a doubt.", "r²SCAN+rVV10": -0.55, "CCSD(T) on a cluster": -0.5, "HSE06-D3(BJ)": -0.42, "rev-vdW-DF2": -0.45, "RPBE": -0.03, "ωB97M-V": -0.54}, {"member": "Si₀.₅Ge₀.₅(100)-(2×1), with one F on each dimer atom; site 4; (*Ge)₂SiF₂; bond to *Ge (a back bond)", "note": "Its own record lists a doubt.", "r²SCAN+rVV10": -0.52, "CCSD(T) on a cluster": -0.43, "HSE06-D3(BJ)": -0.38, "rev-vdW-DF2": -0.41, "RPBE": -0.01, "ωB97M-V": -0.49}], "agreement": {"margin": 0.03, "all methods but CCSD(T) on a cluster and RPBE and ωB97M-V on a cluster": {"on_each_member's_sign": {"agree": 6, "disagree": 0}, "on_each_pair's_order": {"agree": 10, "disagree": 0, "too_close_to_tell": 5}}, "all methods": {"on_each_member's_sign": {"agree": 2, "disagree": 2, "too_close_to_tell": 2}, "on_each_pair's_order": {"agree": 9, "disagree": 1, "too_close_to_tell": 5}}, "HSE06-D3(BJ) against r²SCAN+rVV10": {"on_each_member's_sign": {"agree": 6, "disagree": 0}, "on_each_pair's_order": {"agree": 10, "disagree": 0, "too_close_to_tell": 5}, "mean_difference": 0.122, "mean_absolute_difference_as_percent_of_the_mean_size": 26.4, "mean_absolute_difference_in_changes_between_members_as_percent_of_their_mean_size": 12.2}, "rev-vdW-DF2 against r²SCAN+rVV10": {"on_each_member's_sign": {"agree": 6, "disagree": 0}, "on_each_pair's_order": {"agree": 10, "disagree": 0, "too_close_to_tell": 5}, "mean_difference": 0.0967, "mean_absolute_difference_as_percent_of_the_mean_size": 20.9, "mean_absolute_difference_in_changes_between_members_as_percent_of_their_mean_size": 8.1}, "ωB97M-V against r²SCAN+rVV10": {"on_each_member's_sign": {"agree": 5, "disagree": 0}, "on_each_pair's_order": {"agree": 5, "disagree": 0, "too_close_to_tell": 5}, "mean_difference": 0.018, "mean_absolute_difference_as_percent_of_the_mean_size": 3.5, "mean_absolute_difference_in_changes_between_members_as_percent_of_their_mean_size": 14.6}, "CCSD(T) on a cluster against r²SCAN+rVV10": {"on_each_member's_sign": {"agree": 6, "disagree": 0}, "on_each_pair's_order": {"agree": 10, "disagree": 0, "too_close_to_tell": 5}, "mean_difference": 0.0717, "mean_absolute_difference_as_percent_of_the_mean_size": 15.5, "mean_absolute_difference_in_changes_between_members_as_percent_of_their_mean_size": 17.6}, "RPBE against r²SCAN+rVV10": {"on_each_member's_sign": {"agree": 2, "disagree": 2, "too_close_to_tell": 2}, "on_each_pair's_order": {"agree": 9, "disagree": 0, "too_close_to_tell": 6}, "mean_difference": 0.463, "mean_absolute_difference_as_percent_of_the_mean_size": 100.4, "mean_absolute_difference_in_changes_between_members_as_percent_of_their_mean_size": 53.4}}}, {"quantity": "the reaction energy, in eV", "methods_and_checks": ["Plane-wave PAW DFT on slabs in the DFT code, with no zero-point terms. A learned potential proposed the structures, r²SCAN+rVV10 converged them, and any other method is a single point on those. Where 17 saddles from the same search were set against experiments, mostly for small molecules on silicon and metals, r²SCAN+rVV10's energy from the gas was off by 0.38 eV on average (70% of their mean size), and too low in 16. Against seven measured activation energies of eliminations from silanes, halodisilanes and germanes in the gas, r²SCAN+rVV10 with zero-point terms was off by 0.18 eV on average (8%), and missed our mark on the changes between like reactions (0.28 eV off, or about 100% of their mean size). On those molecules ωB97M-V (7%) and CCSD(T) (5%) met our marks. The highest step of one atom's removal didn't predict the measured activation energies of eight whole etches of Si and SiO₂, and missed our mark. Three of those, all by halogens or their atoms, had a stage for which no path to a stable product was found, and the other five were off by 0.8 eV on average (about 80%). RPBE has no dispersion term, so can put a state that dispersion binds, as it does a large adsorbed molecule, far too high. The methods' agreement is therefore also counted without it. A value “on a cluster” is a hybrid's on the slab, corrected to the named method on a cluster that is cut from it, and so isn't independent of that hybrid's."], "members": [{"member": "Si(100)-(2×1), with one F on each dimer atom; site 1; (*Si)₂SiF₂; bond to *Si (a back bond)", "r²SCAN+rVV10": -1.34, "CCSD(T) on a cluster": -1.31, "HSE06-D3(BJ)": -1.08, "rev-vdW-DF2": -1.15, "RPBE": -0.76, "ωB97M-V": -1.36}, {"member": "Si(111), with one F on each top Si atom; site 1; (*Si)₂SiF₂; bond to *Si (a back bond)", "note": "Its own record lists a doubt. In the surface before the step F74 lies 1.7 Å under Si46, where it may not get directly from the gas. It's to the lowest product found, which is at another bond or site than the path. The path's own is -1.23 eV in r²SCAN+rVV10.", "r²SCAN+rVV10": -1.29, "CCSD(T) on a cluster": -1.22, "HSE06-D3(BJ)": -1.02, "rev-vdW-DF2": -1.08, "RPBE": -0.74, "ωB97M-V on a cluster": -1.23}, {"member": "Si₀.₅Ge₀.₅(100)-(2×1), with one F on each dimer atom; site 1; (*Ge)₂GeF₂; bond to *Ge (a back bond)", "note": "Its own record lists a doubt.", "r²SCAN+rVV10": -0.11, "CCSD(T) on a cluster": 0.01, "HSE06-D3(BJ)": 0.13, "rev-vdW-DF2": 0.03, "RPBE": 0.34, "ωB97M-V": -0.07}, {"member": "Si₀.₅Ge₀.₅(100)-(2×1), with one F on each dimer atom; site 2; (*Ge)(*Si)SiF₂; bond to *Ge (a back bond)", "note": "Its own record lists a doubt.", "r²SCAN+rVV10": -1.11, "CCSD(T) on a cluster": -1.06, "HSE06-D3(BJ)": -0.84, "rev-vdW-DF2": -0.85, "RPBE": -0.44, "ωB97M-V": -1.09}, {"member": "Si₀.₅Ge₀.₅(100)-(2×1), with one F on each dimer atom; site 3; (*Si)₂GeF₂; bond to *Si (a back bond)", "note": "Its own record lists a doubt.", "r²SCAN+rVV10": -0.32, "CCSD(T) on a cluster": -0.24, "HSE06-D3(BJ)": -0.08, "rev-vdW-DF2": -0.18, "RPBE": 0.15, "ωB97M-V": -0.31}, {"member": "Si₀.₅Ge₀.₅(100)-(2×1), with one F on each dimer atom; site 4; (*Ge)₂SiF₂; bond to *Ge (a back bond)", "note": "Its own record lists a doubt.", "r²SCAN+rVV10": -1.17, "CCSD(T) on a cluster": -1.11, "HSE06-D3(BJ)": -0.92, "rev-vdW-DF2": -0.97, "RPBE": -0.63, "ωB97M-V": -1.14}], "agreement": {"margin": 0.03, "all methods but CCSD(T) on a cluster and RPBE and ωB97M-V on a cluster": {"on_each_member's_sign": {"agree": 5, "disagree": 1}, "on_each_pair's_order": {"agree": 15, "disagree": 0}}, "all methods": {"on_each_member's_sign": {"agree": 4, "disagree": 2}, "on_each_pair's_order": {"agree": 14, "disagree": 0, "too_close_to_tell": 1}}, "HSE06-D3(BJ) against r²SCAN+rVV10": {"on_each_member's_sign": {"agree": 5, "disagree": 1}, "on_each_pair's_order": {"agree": 15, "disagree": 0}, "mean_difference": 0.255, "mean_absolute_difference_as_percent_of_the_mean_size": 28.7, "mean_absolute_difference_in_changes_between_members_as_percent_of_their_mean_size": 2.7}, "rev-vdW-DF2 against r²SCAN+rVV10": {"on_each_member's_sign": {"agree": 5, "disagree": 0, "too_close_to_tell": 1}, "on_each_pair's_order": {"agree": 15, "disagree": 0}, "mean_difference": 0.19, "mean_absolute_difference_as_percent_of_the_mean_size": 21.3, "mean_absolute_difference_in_changes_between_members_as_percent_of_their_mean_size": 9.0}, "ωB97M-V against r²SCAN+rVV10": {"on_each_member's_sign": {"agree": 5, "disagree": 0}, "on_each_pair's_order": {"agree": 10, "disagree": 0}, "mean_difference": 0.016, "mean_absolute_difference_as_percent_of_the_mean_size": 3.0, "mean_absolute_difference_in_changes_between_members_as_percent_of_their_mean_size": 4.2}, "CCSD(T) on a cluster against r²SCAN+rVV10": {"on_each_member's_sign": {"agree": 5, "disagree": 0, "too_close_to_tell": 1}, "on_each_pair's_order": {"agree": 15, "disagree": 0}, "mean_difference": 0.0683, "mean_absolute_difference_as_percent_of_the_mean_size": 7.7, "mean_absolute_difference_in_changes_between_members_as_percent_of_their_mean_size": 6.0}, "RPBE against r²SCAN+rVV10": {"on_each_member's_sign": {"agree": 4, "disagree": 2}, "on_each_pair's_order": {"agree": 14, "disagree": 0, "too_close_to_tell": 1}, "mean_difference": 0.543, "mean_absolute_difference_as_percent_of_the_mean_size": 61.0, "mean_absolute_difference_in_changes_between_members_as_percent_of_their_mean_size": 15.8}}}]}